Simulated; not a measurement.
{"formula": "InN", "space_group": "F-43m", "property": "point defect", "of": {"defect": "interstitial H"}, "method": {"name": "r²SCAN supercell at one k-point, searched from several starting structures in PBEsol, corrected for its size, and set against HSE06's band edges", "program": "VASP 6.6.1, with our DFT code for the band edges and the permittivity, and pydefect 0.10.1 for the correction", "known_error": "Hydrogen's levels were 0.07 eV from measured ones on average in eight semiconductors; formation energies were 0.5 eV off for Schottky and Frenkel pairs, nearly all in halides, and a like calculation of neutral oxygen vacancies was 0.8 eV off; those tests had no host whose gap r²SCAN closes."}, "notes": ["Charges from +1 to −1 were calculated, in a supercell of 54 atoms whose images lie 10.6 Å apart. There, at one mean-value k-point, away from Γ, VASP relaxed 13 defect structures with PBEsol, and then, with r²SCAN, the best at each charge that the defect held. A relaxation stops, often at its first step in the second functional, once it is predicted to gain under 4 meV more in the first or 8 meV in the second, and that gain is counted. One that runs out of steps may have up to 50 meV left. The size correction (after Kumagai and Oba) uses a static permittivity of 12.7, from our DFT code's perturbation theory with r²SCAN. That functional gives this crystal next to no gap, so the permittivity is a rough one, from a coarse k-mesh that avoids the points of high symmetry, and with the response to a field in HSE06."], "caution": "Some of these results are doubtful; see the notes after them.", "values": {"host_band_gap_eV": 0.47, "stable_charges": [1, 0], "transition_levels": [{"charges": "+1/0", "above_valence_band_eV": 0.46, "below_conduction_band_eV": 0.01, "kind": "shallow donor"}], "formation_energy_with_fermi_level_at_valence_band_top_eV": {"+1": -0.11, "0": 0.35}, "formation_energy_with_fermi_level_in_mid_gap_eV": 0.12, "growth_for_these_energies": {"favours_the_defect": "most", "chemical_potentials_from_elements_at_0_K_eV": {"H": -0.71}, "in_equilibrium_with": ["H₂ gas at 1000 K and 1 bar"]}}, "structure": {"cell": {"a": 4.999}, "sites": [["In", "4a", 0, 0, 0], ["N", "4c", 0.25, 0.25, 0.25]], "relaxed_in": "r²SCAN", "starting_structure": "a calculated one from the Open Quantum Materials Database"}, "ground_state": {"method": "r²SCAN", "program": "our DFT code", "energy_above_hull_meV_per_atom": 13, "magnetic_order": "none"}, "notes_on_the_results": {"notes": ["Aligned by the mean electrostatic potential, HSE06's valence-band top lies 0.46 eV below r²SCAN's, and its conduction-band bottom level with r²SCAN's, whose gap is 0.00 eV with the supercell's settings. Since its bands meet or nearly do, r²SCAN's edges needn't be the same states as HSE06's, so whatever rests on them is rough. Unless it is said below, a deep level stays put while those edges move, so its depth changes by that edge's shift.", "The level (+1/0) is shallow: no deeper state of its electron was found by a search that began in PBEsol, and a hydrogen-like model with a calculated band mass of 0.065 free-electron masses binds it by under 0.01 eV.", "At a charge of +1, it has 1 N at 1.04 Å.", "With the Fermi level at the valence-band top, the formation energy is 4.11 eV at a charge of −1. By these runs that charge is never stable, and in a larger cell the defect may not keep it.", "H₂ is taken as no richer than at 1000 K and 1 bar, and all else is at 0 K. With the Fermi level less than 0.11 eV above the valence-band top its energy is below zero, so it would form until it had pushed the Fermi level back.", "With so narrow a gap in r²SCAN the bands are far from parabolic, so the band mass is rough, and so is a shallow level's depth. Only the nearest neighbours are listed, so longer bonds may be left out.", "The remaining notes are on the crystal's structure and ground state.", "The crystal lies 13 meV per atom above another structure of this formula, a measured one (COD 1010169) in space group P6_3mc.", "The ground state's bands, in r²SCAN, touch or overlap only slightly, and that functional can close a real gap."]}, "run_times": {"this_property": ["Our DFT code, r²SCAN single point, 2 runs (2 atoms): 3 s (7×7×7 k-mesh) and 6 s (19×19×19 k-mesh) on 4 vCPUs (AMD EPYC).", "Our DFT code, HSE06 single point (2 atoms, 8×8×8 k-mesh): 4 s on 16 vCPUs (AMD EPYC).", "Our DFT code, HSE06 single point with band energies (2 atoms, 8×8×8 k-mesh, bands at 2 k-points): 9 s on 16 vCPUs (AMD EPYC).", "Our DFT code, r²SCAN single point with band energies (2 atoms, 8×8×8 k-mesh, bands at 4 k-points): 4 s on 4 vCPUs (AMD EPYC).", "Our DFT code, r²SCAN DFPT permittivity and Born charges with their ground state, stopped by an error (2 atoms, 6×6×6 k-mesh): 2 s on 16 vCPUs (AMD EPYC).", "Our DFT code, HSE06 DFPT permittivity and Born charges with their ground state (2 atoms, 6×6×6 k-mesh): 2.7 min on 16 vCPUs (Intel Xeon).", "Our DFT code, r²SCAN DFPT Γ-point phonons with their ground state (2 atoms, 6×6×6 k-mesh): 13 s on 4 vCPUs (AMD EPYC).", "pydefect, finite-size charge corrections, 13 runs: 2 s each on 4 vCPUs, summing to 26 s.", "Its runs, timed or not, include those on the perfect crystal, and any on an element, but not those behind its hull of competing phases."]}}